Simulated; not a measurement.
{"formula": "Sr7Al4Si9", "space_group": "Fmm2", "property": "relaxed structure and formation energy", "method": {"name": "r²SCAN", "program": "dft", "known_error": "On alloys and other crystals with few anions or none in our tests, it missed measured formation enthalpies by 0.05 eV per atom and volumes by 1.5% on average. Its competing phases and elements may have used any of our builds. Put on one zero, their energies agreed within 0.13 meV per atom in nine of ten, but about one magnetic run in fifty ended in another state."}, "notes": ["A learned potential took the relaxation's first steps, and DFT finished it. No distortion of lower symmetry was looked for, except any that an order of spins or orbitals brings, so the crystal may be unstable against one.", "The hull is built from a list of measured and predicted phases of these elements, in the same method. Most of those were relaxed by a learned potential and then loosely by DFT, which in a few left the potential's cell as it was.", "The states at the Fermi level are averaged over about 0.1 eV.", "A label such as Sr1 counts that element's sites, in the structure's order.", "The formation energy is relative to fcc Sr (ferromagnetic in r²SCAN, unlike the real metal; the moments lower that metal by about 8 meV per Sr atom), fcc Al and diamond Si.", "Our list of phases has no other structure of this formula, so none was compared."], "structure": {"cell": {"a": 9.813, "b": 24.914, "c": 8.251}, "sites": [["Sr", "4a", 0, 0, 0], ["Sr", "8b", 0.25, 0.25, 0.0713], ["Sr", "16e", 0.2238, 0.1016, 0.3289], ["Al", "8c", 0, 0.0626, 0.6292], ["Al", "8c", 0, 0.2011, 0.8268], ["Si", "4a", 0, 0, 0.3903], ["Si", "8c", 0, 0.1446, 0.0671], ["Si", "8c", 0, 0.1573, 0.5677], ["Si", "8c", 0, 0.2013, 0.31], ["Si", "8d", 0.1925, 0, 0.5962]], "relaxed_in": "r²SCAN", "before_relaxation": {"source": "a guess, made by putting other elements into a known structure and scaling its cell", "space_group": "Fmm2", "cell": {"a": 9.908, "b": 24.556, "c": 8.29}, "sites": [["Sr", "4a", 0, 0, 0], ["Sr", "8b", 0.25, 0.25, 0.0805], ["Sr", "16e", 0.2234, 0.1028, 0.3339], ["Al", "8c", 0, 0.0608, 0.627], ["Al", "8c", 0, 0.2004, 0.8362], ["Si", "4a", 0, 0, 0.3905], ["Si", "8c", 0, 0.1453, 0.0684], ["Si", "8c", 0, 0.1558, 0.5864], ["Si", "8c", 0, 0.2031, 0.3212], ["Si", "8d", 0.1891, 0, 0.6052]]}}, "values": {"formation_energy_eV_per_atom": -0.44, "energy_above_hull_meV_per_atom": 22, "cohesive_energy_eV_per_atom": 3.89, "band_gap_eV": 0.0, "states_at_fermi_level_per_eV_per_atom": 0.32, "unenhanced_sommerfeld_coefficient_mJ_per_K2_per_mol_of_atoms": 0.76, "density_g_per_cm3": 3.21, "volume_Å3_per_atom": 25.22, "magnetic_order": "none", "dimensions_of_bonding": 3, "is_polar": true, "nearest_neighbours_Å": {"Si–Si": 2.39, "Al–Si": 2.4, "Sr–Si": 3.12}, "neighbours": {"Sr1": "7 Si (3 at 3.12 to 3.22 and 4 at 3.65 to 3.83 Å), 2 Al at 3.43 Å and 4 Sr at 3.97 Å", "Sr2": "8 Si (4 at 3.37, 2 at 3.48 and 2 at 3.59 Å), 4 Al (2 at 3.40 and 2 at 3.46 Å) and 6 Sr (2 at 4.13, 2 at 4.21 and 2 at 4.27 Å)", "Sr3": "8 Si at 3.26 to 3.73 Å, 3 Al (1 at 3.32, 1 at 3.45 and 1 at 3.67 Å) and 7 Sr at 3.97 to 4.39 Å", "Al1": "4 Si (1 at 2.41, 2 at 2.46 and 1 at 2.51 Å), 1 Al at 3.12 Å and 5 Sr (2 at 3.32, 1 at 3.43 and 2 at 3.45 Å)", "Al2": "3 Si (1 at 2.40, 1 at 2.43 and 1 at 2.44 Å) and 6 Sr (2 at 3.40, 2 at 3.46 and 2 at 3.67 Å)", "Si1": "2 Al at 2.51 Å, 2 Si at 2.54 Å and 5 Sr (1 at 3.22 and 4 at 3.39 Å)", "Si2": "1 Al at 2.43 Å, 1 Si at 2.45 Å (Al–Si–Si 109°) and 7 Sr at 3.26 to 3.65 Å", "Si3": "1 Si at 2.39 Å, 2 Al at 2.40 and 2.41 Å and 6 Sr (2 at 3.26, 2 at 3.37 and 2 at 3.73 Å)", "Si4": "2 Si at 2.39 and 2.45 Å, 1 Al at 2.44 Å and 6 Sr (2 at 3.32, 2 at 3.37 and 2 at 3.48 Å)", "Si5": "2 Al at 2.46 Å, 1 Si at 2.54 Å and 5 Sr (1 at 3.12, 2 at 3.28 and 2 at 3.37 Å) [1 more Sr at 3.83 Å]"}, "lowest_mixture_of_other_formulas": [{"formula": "SrAlSi", "space_group": "P-6m2", "share_of_atoms": 0.6, "formation_energy_eV_per_atom": -0.466, "structure_is_from": "the Materials Project"}, {"formula": "SrSi2", "space_group": "P4_132", "share_of_atoms": 0.3, "formation_energy_eV_per_atom": -0.424, "structure_is_from": "the Materials Project"}, {"formula": "SrSi", "space_group": "Cmcm", "share_of_atoms": 0.1, "formation_energy_eV_per_atom": -0.547, "structure_is_from": "the Materials Project"}], "energy_above_that_mixture_meV_per_atom": 22}, "notes_on_the_results": {"notes": ["No lower state came from starting with parallel or opposed spins."]}, "run_times": {"relaxation_and_ground_state": ["The learned potential PET-MAD, first guess at the structure, which DFT may not use (20 atoms): 12 s on 4 vCPUs (AMD EPYC).", "r²SCAN single point, 2 runs (20 atoms): 19 s (72 k-points, light settings) and 60 s (25 k-points, spin-polarised) on 4 vCPUs (AMD EPYC).", "r²SCAN single point, 9 runs (20 atoms): from 13 s (189 k-points) to 25 s (72 k-points, spin-polarised, light settings) on 16 vCPUs (AMD EPYC), summing to 2.6 min.", "r²SCAN relaxation (20 atoms, 96 k-points, 5 steps): 20 s on 16 vCPUs (AMD EPYC).", "r²SCAN single point with band energies (20 atoms, 96 k-points, bands at 87 k-points): 25 s on 16 vCPUs (AMD EPYC).", "Together these used 59 vCPU-minutes."]}}